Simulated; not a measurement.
{"formula": "UPt3", "space_group": "P6_3/mmc", "property": "relaxed structure and formation energy", "method": {"name": "r²SCAN", "program": "dft", "known_error": "On compounds of Pa to Cm in our tests, with or without rVV10, it missed over 50 measured formation enthalpies by 0.07 to 0.08 eV per atom and 147 volumes by 2.2% on average."}, "notes": ["A learned potential took the relaxation's first steps, and DFT finished it. No distortion of lower symmetry was looked for, except any that an order of spins or orbitals brings, so the crystal may be unstable against one.", "The values with spin–orbit coupling rest on a further run, with no atom moved and the spins started along c. All the others leave it out. With Pa to Cm we haven't tested the coupling's effect on the formation energy against measurement, and it can differ much between functionals and between programs.", "The hull is built from a list of measured and predicted phases of these elements, in the same method. Most of those were relaxed by a learned potential and then loosely by DFT, which in a few left the potential's cell as it was.", "In our tests the cohesive energies of 22 transition metals missed by 0.4 eV per atom on average, and a compound carries its elements' errors in proportion.", "In our tests the cohesive energies of Th to Cm missed by up to 1 eV per atom.", "The states at the Fermi level are averaged over about 0.1 eV.", "The formation energy is relative to α-U and fcc Pt.", "A partly filled 5f shell has several states in r²SCAN, and a calculation can end in one that is up to 0.1 eV per atom above the lowest, with another gap and another ranking of the magnetic orders. In our tests, r²SCAN's volumes for metals with moments on uranium ran from 4% too small to 7% too large.", "The moments on uranium are the spins alone, without the orbital moment, which opposes the spin and is usually as large or larger. The real moments on uranium, and their order, may be quite different, and in many such metals they vanish.", "Uranium has no stable isotope, so this crystal is radioactive.", "DFT can miss strong correlation in the 5f bands of uranium, so the real states at the Fermi level may be quite different.", "r²SCAN can give a metal moments that are too large, or that the real one lacks, and can choose the wrong order."], "caution": "Some of these results are doubtful; see the notes after them.", "values": {"formation_energy_eV_per_atom": -0.879, "energy_above_hull_meV_per_atom": 0, "cohesive_energy_eV_per_atom": 6.51, "band_gap_eV": 0.0, "states_at_fermi_level_per_eV_per_atom": 1.11, "unenhanced_sommerfeld_coefficient_mJ_per_K2_per_mol_of_atoms": 2.61, "density_g_per_cm3": 19.17, "volume_Å3_per_atom": 17.83, "magnetic_order": "ferromagnetic", "kind_of_order_is_decided_in_this_method": true, "net_moment_μB_per_formula_unit": 1.89, "formation_energy_with_spin_orbit_eV_per_atom": -0.811, "band_gap_with_spin_orbit_eV": 0.0, "states_at_fermi_level_with_spin_orbit_per_eV_per_atom": 0.88, "dimensions_of_bonding": 3, "is_polar": false, "nearest_neighbours_Å": {"Pt–Pt": 2.82, "U–Pt": 2.89}, "neighbours": {"U": "12 Pt (6 at 2.89 and 6 at 3.00 Å) [anticuboctahedron]", "Pt": "8 Pt (2 at 2.82, 2 at 2.95 and 4 at 2.96 Å) and 4 U (2 at 2.89 and 2 at 3.00 Å) [anticuboctahedron]"}, "lowest_mixture_of_other_formulas": [{"formula": "UPt4", "space_group": "Imma", "share_of_atoms": 0.625, "formation_energy_eV_per_atom": -0.722, "structure_is_from": "Alexandria"}, {"formula": "UPt2", "space_group": "I4/mmm", "share_of_atoms": 0.375, "formation_energy_eV_per_atom": -0.963, "structure_is_by_analogy": true}], "energy_above_that_mixture_meV_per_atom": -67}, "measured": ["Measured at an unlisted temperature: a = 5.764 Å and c = 4.899 Å (Heal and Williams, Acta Crystallographica 8, 494, 1955; COD 2310209). The relaxed volume is 1.2% larger. In the measured cell, the relaxed fractional coordinates put every atom within 0.04 Å of its measured place.", "The measured magnetic order is antiferromagnetic, k = (1/2, 0, 0), with tiny moments, by neutron diffraction (quoted by Keizer et al., arXiv:cond-mat/9903328, 1999).", "The measured ordered moment of its U atoms is 0.018 μB, at the superconducting transition, by neutron diffraction, on a single crystal (quoted by Keizer et al., arXiv:cond-mat/9903333, 1999). In U the orbital moment opposes the spin and is often the larger, so the measured moment can't be compared with a calculated spin, and any nearness of the two is chance.", "The measured direction of the moments is along a*, in the basal plane, by neutron diffraction (quoted by Keizer et al., arXiv:cond-mat/9903328, 1999).", "The measured effective moment of the f ion is 2.6 ± 0.2 μB, at high temperatures, from the Curie–Weiss constant (quoted by Keizer et al., arXiv:cond-mat/9903328, 1999).", "The measured bulk modulus is 208.1 GPa (quoted by Shivaram et al., arXiv:1502.03412, 2015).", "The measured Debye temperature is 217 K, from the speeds of sound (quoted by Joynt and Taillefer, Reviews of Modern Physics, 2002).", "The measured melting point is 1973 K, by thermal analysis (Park and Fickle, Journal of Research of the National Bureau of Standards, Section A: Physics and Chemistry, 1960).", "The measured resistivity is 132 μΩ cm, along c, at room temperature, on a single crystal (quoted by Graf et al., arXiv:cond-mat/9903075, 1999).", "The measured resistivity is 238 μΩ cm, in the basal plane, at room temperature, on a single crystal (quoted by Graf et al., arXiv:cond-mat/9903075, 1999).", "The measured plasma energy is about 2.6 eV, without the carriers' low-frequency mass enhancement, at 1.2 K, from the optical conductivity's sum rule, on a polycrystal (Sulewski et al., Physical Review B, 1988).", "The measured superconducting critical temperature is 0.56 K, by electrical resistance, on a single crystal (Gannon et al., arXiv:1208.2927, 2012).", "The measured Sommerfeld coefficient is 420 mJ/K² per mole of formula units, from the heat capacity (quoted by Keizer et al., arXiv:cond-mat/9903328, 1999).", "The measured elastic constants are C₁₂ = 144 GPa, C₁₃ = 170 GPa, C₃₃ = 293 GPa, C₄₄ = 37.9 GPa and C₆₆ = 83.7 GPa, at room temperature, by resonant ultrasound spectroscopy, on a single crystal (Paglione et al., arXiv:cond-mat/0202059, 2002). In a magnet, the spins and their domains can soften a measured modulus.", "A real order can be non-collinear, or repeat over a longer distance than any of the few arrangements that are calculated.", "An ordered moment that is measured by neutrons includes the orbital part, and in an antiferromagnet is lowered by zero-point fluctuations of the spins, while a calculated one is the spin within a sphere.", "Measured: Sommerfeld coefficient 114 mJ/(K²·mol of atoms).", "Measured: Sommerfeld coefficient 112 mJ/(K²·mol of atoms) (low-temperature C/T).", "Measured: Sommerfeld coefficient 106 mJ/(K²·mol of atoms) (normal state, sample with Tc 0.40 K, specific heat).", "Measured: band gap 0 eV (a metal, no gap).", "Measured: density 19.4 g/cm³ (hexagonal, from lattice parameters).", "Measured: volume 17.62 Å³/atom (diffraction)."], "structure": {"cell": {"a": 5.773, "c": 4.941}, "sites": [["U", "2c", "1/3", "2/3", 0.25], ["Pt", "6h", 0.8369, 0.6738, 0.25]], "relaxed_in": "r²SCAN", "before_relaxation": {"source": "a measured one from the Crystallography Open Database", "space_group": "P6_3/mmc", "cell": {"a": 5.764, "c": 4.899}, "sites": [["U", "2c", "1/3", "2/3", 0.25], ["Pt", "6h", 0.833, 0.666, 0.25]]}}, "notes_on_the_results": {"notes": ["The UPt₂ in the mixture lies 45 meV per atom below a measured form, which is in space group Cmcm (COD 2310212).", "The relaxed crystal is itself among the listed phases, and the Materials Project or the COD lists a sample in its space group.", "Spin–orbit coupling's change in the states at the Fermi level is so large that it may come from a sharp peak in the density of states, and is then unreliable."]}, "run_times": {"relaxation_and_ground_state": ["r²SCAN single point, 7 runs (8 atoms): from 18 s (80 k-points, spin-polarised) to 1.9 min (10×10×10 k-mesh, spin-polarised) on 4 vCPUs (AMD EPYC), summing to 6.8 min.", "r²SCAN single point, 5 runs (16 atoms, spin-polarised): from 25 s (196 k-points, light settings) to 3.6 min (500 k-points) on 16 vCPUs (AMD EPYC), summing to 6.6 min.", "r²SCAN relaxation, 4 runs (spin-polarised): from 70 s (8 atoms, 392 k-points, 7 steps) to 8.0 min (16 atoms, 144 k-points, 6 steps) on 16 vCPUs (AMD EPYC), summing to 12 min.", "r²SCAN single point with band energies (8 atoms, 10×10×10 k-mesh, bands at 147 k-points, spin-polarised): 41 s on 16 vCPUs (AMD EPYC).", "r²SCAN single point with density of states (8 atoms, 150 k-points, 1,200-point k-mesh for the density of states, spin-polarised): 45 s on 4 vCPUs (AMD EPYC).", "r²SCAN+SOC single point with density of states (8 atoms, 150 k-points, 1,200-point k-mesh for the density of states): 2.7 min on 16 vCPUs (AMD EPYC).", "Together these used 6.4 vCPU-hours."]}}